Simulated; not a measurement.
{"formula": "SiSe2", "space_group": "Ibam", "property": "relaxed structure and ground state", "method": {"name": "r²SCAN+D4", "program": "dft", "in_general": "The crystal is relaxed with density functional theory in a plane-wave PAW code, using r²SCAN+D4, with spin. That is r²SCAN, a meta-GGA functional, with the D4 correction for dispersion forces. DFT starts from a learned potential's guess (PET-MAD or PET-OMat) where that lies near the starting structure, and from the starting structure too where the guess goes far. A few collinear magnetic orders are tried wherever a moment survives, and the relaxation keeps the starting symmetry unless such an order lowers it. All this is at 0 K, for perfectly ordered crystals, without zero-point energy, spin–orbit coupling or a Hubbard U. D4 adds an attraction between pairs of atoms, whose strength goes by their elements, their numbers of neighbours and their estimated charges, and a term for triples. For many elements the pairs' strength can change abruptly with the number of neighbours, which put steps of up to 40 meV per atom in the energies of their measured crystals as we scaled the cells. Such steps turned up with Be, Na, Mg, K, Ca, Cr, Mn, Fe, Co, Ni, Rb, Sr, Tc, Ru, Pd, In, Sn, Cs, Ba, Eu, Re, Os, Tl and Pb, though seldom with some of them. Smaller ones, of up to about 7 meV per atom, also turned up with some of the other elements, most often Mo and W."}, "structure": {"cell": {"a": 5.986, "b": 9.749, "c": 5.848}, "sites": [["Si", "4a", 0, 0, 0.25], ["Se", "8j", 0.2134, 0.1229, 0]], "relaxed_in": "r²SCAN+D4", "starting_structure": "a measured one from the Crystallography Open Database", "before_relaxation": {"space_group": "Ibam", "cell": {"a": 5.998, "b": 9.669, "c": 5.851}, "sites": [["Si", "4a", 0, 0, 0.25], ["Se", "8j", 0.2116, 0.1234, 0]]}}, "values": {"volume_Å3_per_atom": 28.44, "density_g_per_cm3": 3.62, "formation_energy_eV_per_atom": -0.499, "band_gap_eV": 2.1, "least_direct_gap_eV": 2.32, "magnetic_order": "none"}, "measured": ["Measured at an unlisted temperature: a = 5.998 Å, b = 9.669 Å and c = 5.851 Å (Peters and Krebs, Acta Crystallographica B 38, 1270, 1982; COD 2107125). The relaxed volume is 0.6% larger. In the measured cell, the relaxed fractional coordinates put every atom within 0.02 Å of its measured place."], "notes_on_the_results": {"notes": ["Relaxed SiSe₂: space group Ibam, 6 atoms in the primitive cell, 28.44 Å³ per atom, 3.62 g/cm³", "Neighbours: Si has 4 Se at 2.28 Å [SiSe₄ tetrahedron, angles 100 to 117°]. Se has 2 Si at 2.28 Å (80° apart). The shortest Si–Si distance is 2.92 Å.", "The strongest bonds, judged by their lengths, form chains, and the shortest contact between those is Se–Se at 3.86 Å.", "Formation energy: −0.499 eV per atom, from Si (space group Fd-3m) and trigonal Se (space group P3_121).", "Magnetism: no moments survive from a start with parallel spins.", "Band gap (r²SCAN+D4): 2.10 eV, indirect, from a point near k = (0.59, 0, 0) to the zone-boundary point k = (0, 1, 0). The least direct gap is 2.32 eV, at the zone-boundary point k = (0, 1, 0). Here k is in the reciprocal axes of the conventional cell."]}, "run_times": {"this_calculation": ["r²SCAN+D4 single point (6 atoms, 48 k-points, spin-polarised): 5 s on 4 vCPUs (AMD EPYC 9R45).", "r²SCAN+D4 relaxation, 2 runs (6 atoms): 10 s (48 k-points, 9 steps) and 26 s (245 k-points, 6 steps) on 4 vCPUs (Intel Xeon).", "r²SCAN+D4 single point with band energies, 2 runs (6 atoms, 72 k-points): 7 s (bands at 11 k-points) and 15 s (bands at 78 k-points) on 4 vCPUs (Intel Xeon).", "Together these used 4.2 vCPU-minutes."]}}